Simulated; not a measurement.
{"formula": "TlCuF4", "space_group": "I4/mcm", "property": "band gap", "method": {"name": "HSE06, without phonons or spin–orbit coupling", "program": "dft", "known_error": "In our tests HSE06 left no gap in two magnets that are measured to have one of about 1 eV or more."}, "notes": ["The calculation keeps the crystal's symmetry, so it could miss a gap that needs orbitals or charges to order, or atoms to pair.", "The remaining notes are on the crystal's structure and ground state.", "Without a U, r²SCAN can turn an insulating oxide or halide with moments into a metal.", "r²SCAN can give a metal moments that are too large, or that the real one lacks, and can choose the wrong order."], "caution": "The crystal's structure or ground state is in some doubt; see the notes after the results.", "values": {"band_gap_eV": 0.0, "sizes_of_the_largest_moments_within_atomic_spheres_μB": {"Cu": 0.79, "Tl": 0.12}}, "structure": {"cell": {"a": 5.586, "c": 10.559}, "sites": [["Tl", "4a", 0, 0, 0.25], ["Cu", "4d", 0, 0.5, 0], ["F", "16l", 0.1723, 0.6723, 0.1251]], "relaxed_in": "r²SCAN", "starting_structure": "a calculated one from the Alexandria database"}, "ground_state": {"method": "r²SCAN", "program": "dft", "energy_above_hull_meV_per_atom": 73, "band_gap_eV": 0.0, "band_gap_with_spin_orbit_eV": 0.0, "magnetic_order": "ferromagnetic", "kind_of_order_is_decided_in_this_method": false}, "notes_on_the_results": {"notes": ["Neither spin has a gap at the Fermi level in HSE06.", "The remaining notes are on the crystal's structure and ground state.", "The magnetic order is undecided, since the lowest states are too close to rank with confidence."]}, "run_times": {"this_property": ["HSE06 single point with band energies (12 atoms, 5×5×5 k-mesh, bands at 12 k-points, spin-polarised): 8.6 min on 16 vCPUs (Intel Xeon).", "PBEsol+U single point, 2 runs (12 atoms, 16 k-points, spin-polarised): 5 to 6 s each on 4 vCPUs (Intel Xeon).", "PBEsol+U search for the lowest filling of the orbitals (12 atoms, 16 k-points, spin-polarised, light settings): 6 s on 4 vCPUs (Intel Xeon).", "HSE06 single point with band energies (12 atoms, 5×5×5 k-mesh, bands at 12 k-points, spin-polarised): 77 s on 16 vCPUs (Intel Xeon).", "Together these used 2.6 vCPU-hours."]}}